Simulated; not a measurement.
{"formula": "CuWO4", "space_group": "P-1", "property": "relaxed structure and ground state", "method": {"name": "B3LYP", "program": "dft", "in_general": "The crystal is relaxed with density functional theory in a plane-wave PAW code, using B3LYP, a hybrid functional that was fitted to molecules, with a fifth of exact exchange, with spin. DFT starts from a learned potential's guess (PET-MAD or PET-OMat) where that lies near the starting structure, and from the starting structure too where the guess goes far. A few collinear magnetic orders are tried wherever a moment survives, and the relaxation keeps the starting symmetry unless such an order lowers it. All this is at 0 K, for perfectly ordered crystals, without zero-point energy, spin–orbit coupling, a Hubbard U or long-range dispersion forces. Here r²SCAN relaxes each crystal first and searches its magnetic orders. B3LYP then relaxes it again on a coarser k-mesh, and its energy is corrected to the usual mesh by the change that r²SCAN shows between the two. In HSE06, where we tested it, that leaves an error of about 2 meV per atom in an insulator, and up to 20 in a metal. Where both functionals give a crystal no moments and a gap of over 0.15 eV, and r²SCAN shows that the coarser mesh displaces its structure, that is corrected in the same way."}, "values": {"volume_Å3_per_atom": 11.95, "density_g_per_cm3": 7.21, "formation_energy_eV_per_atom": -1.812, "band_gap_eV": 3.57, "least_direct_gap_eV": 3.66, "magnetic_order": "antiferromagnetic", "net_spin_moment_μB_per_formula_unit": 0.0, "largest_atomic_spin_moment_μB": 0.74}, "structure": {"cell": {"a": 4.891, "b": 4.931, "c": 6.092, "alpha": 86.72, "beta": 78.59, "gamma": 85.21}, "sites": [["Cu", "2i", 0.0094, 0.2474, 0.3466], ["W", "2i", 0.4745, 0.2606, 0.8332], ["O", "2i", 0.2315, 0.8969, 0.3768], ["O", "2i", 0.2577, 0.4385, 0.6649], ["O", "2i", 0.2904, 0.9611, 0.919], ["O", "2i", 0.2917, 0.4296, 0.1247]], "relaxed_in": "B3LYP", "starting_structure": "a measured one from the Crystallography Open Database", "before_relaxation": {"space_group": "P-1", "cell": {"a": 4.71, "b": 4.885, "c": 5.845, "alpha": 88.35, "beta": 82.8, "gamma": 87.49}, "sites": [["Cu", "2i", 0.0065, 0.2445, 0.3392], ["W", "2i", 0.4775, 0.2553, 0.8271], ["O", "2i", 0.2365, 0.9015, 0.3802], ["O", "2i", 0.2527, 0.4255, 0.6433], ["O", "2i", 0.2825, 0.9465, 0.909], ["O", "2i", 0.2845, 0.4271, 0.1222]]}}, "measured": ["Measured at an unlisted temperature: a = 4.710 Å, b = 4.885 Å, c = 5.845 Å, α = 88.35°, β = 82.80° and γ = 87.49° (Schofield et al., Acta Crystallographica B, 1997; COD 2101692). The relaxed volume is 7.6% larger. In the measured cell, the relaxed fractional coordinates put every atom within 0.15 Å of its measured place."], "notes_on_the_results": {"notes": ["Relaxed CuWO₄: space group P-1, 12 atoms in the primitive cell, 11.95 Å³ per atom, 7.21 g/cm³", "Neighbours: Cu has 6 O (4 at 1.95 to 1.99 and 2 at 2.68 to 2.73 Å) [CuO₄ square, angles 83 to 98°; 1 more O at 3.06 Å]. W has 6 O at 1.77 to 2.25 Å [WO₆ octahedron, uneven bonds, angles 73 to 103°]. O1 has 1 W at 1.87 Å and 2 Cu at 1.98 and 1.99 Å. O2 has 1 W at 1.77 Å and 2 Cu at 1.95 and 2.73 Å. O3 has 2 W at 1.79 and 2.25 Å (104° apart) and 1 Cu at 2.68 Å. O4 has 1 Cu at 1.97 Å and 2 W at 2.02 and 2.04 Å. The shortest Cu–Cu distance is 2.98 Å, W–W 3.21 Å and Cu–W 3.47 Å.", "Formation energy: −1.812 eV per atom, from fcc Cu (space group Fm-3m), bcc W (space group Im-3m) and O₂ molecules.", "Magnetism: undecided, since B3LYP can't rank its best parallel and opposed orders. The results here are for the one that is antiferromagnetic, with no net moment. Spins are parallel out to 4.79 Å, and opposed in all of the Cu–Cu pairs at 4.89 Å and in none at 4.93 Å. The spins form alternating (100) layers, 4.8 Å apart. The moments within atomic spheres, whose radii are about 0.4 of each atom's shortest bond and so grow with it, are Cu ±0.74, O1 ±0.10, O2 ±0.04, O4 ±0.05 μB. r²SCAN searched the magnetic orders from 17 collinear starts, and its best with opposed spins was then relaxed in B3LYP, as were parallel spins. In B3LYP it lies 6.9 meV per Cu below them, give or take 24 on these k-meshes, which is too little to rank them. The order that can't be ranked against this one has a net moment. So that difference isn't given as the energy between orders. In r²SCAN itself, the best order with opposed spins lies 15.1 meV per Cu below parallel spins.", "r²SCAN had relaxed the crystal to 11.13 Å³ per atom.", "Band gap (B3LYP): 3.57 eV, indirect. The least direct gap is 3.66 eV. That is in the zone of the magnetic cell, which is twice as large as the crystal's primitive cell and folds its bands. On this structure r²SCAN's gap is 1.43 eV, and its least direct gap is 1.48 eV."]}, "run_times": {"this_calculation": ["r²SCAN single point, 7 runs: from 7 s (12 atoms, 40 k-points, spin-polarised) to 33 s (12 atoms, 96 k-points, spin-polarised, light settings) on 4 vCPUs, summing to 1.8 min.", "r²SCAN single point, 22 runs (spin-polarised): from 6 s (24 atoms, 48 k-points, light settings) to 38 s (12 atoms, 288 k-points) on 16 vCPUs, summing to 4.9 min.", "r²SCAN relaxation, 3 runs (spin-polarised): from 12 s (24 atoms, 36 k-points, 6 steps) to 40 s (24 atoms, 160 k-points, 6 steps) on 16 vCPUs (AMD EPYC), summing to 69 s.", "B3LYP single point, 2 runs (spin-polarised): 32 s (12 atoms, 48 k-points) and 34 s (24 atoms, 24 k-points) on 16 vCPUs.", "PBEsol+U single point, 4 runs (spin-polarised): from 5 s (12 atoms, 3×3×3 k-mesh) to 7 s (24 atoms, 12 k-points) on 4 vCPUs (AMD EPYC), summing to 23 s.", "PBEsol+U search for the lowest filling of the orbitals, 2 runs (spin-polarised, light settings): 6 s (24 atoms, 12 k-points) and 10 s (12 atoms, 3×3×3 k-mesh) on 4 vCPUs (AMD EPYC).", "B3LYP single point, 2 runs (spin-polarised): 3.9 min (24 atoms, 24 k-points) and 4.3 min (12 atoms, 48 k-points) on 16 vCPUs (Intel Xeon).", "B3LYP relaxation, 4 runs (spin-polarised): from 31 s (12 atoms, 40 k-points, 2 steps) to 2.9 min (24 atoms, 24 k-points, 8 steps) on 16 vCPUs (Intel Xeon), summing to 7.1 min.", "r²SCAN single point with band energies, 2 runs (24 atoms, 144 k-points, spin-polarised): 45 s (bands at 75 k-points) and 60 s (bands at 155 k-points) on 16 vCPUs (Intel Xeon).", "B3LYP single point with band energies (24 atoms, 32 k-points, bands at 5 k-points, spin-polarised): 78 s on 16 vCPUs (AMD EPYC).", "Together these used 7.0 vCPU-hours."]}}